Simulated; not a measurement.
{"formula": "AmTa3O9", "space_group": "P2_1/m", "property": "altermagnetism and spin splitting", "method": {"name": "r²SCAN", "program": "dft", "known_error": "Its classing of a given order agreed with a second analysis for all 137 antiferromagnets in our tests, so it is as sure as the calculated order and structure."}, "notes": ["These values belong to the calculated collinear order, which may well not be the real one, and another order would have others.", "In the calculated order, spins are opposed in all of the Am–Am pairs at 3.91 Å and in none at 5.39 Å. The real crystal's pattern can be another.", "The values leave out spin–orbit coupling.", "The remaining notes are on the crystal's structure and ground state.", "Nearly all the compounds of Am from which the hull is built are copies of like elements' compounds, so a missing competing phase is likelier than usual.", "A partly filled 5f shell has several states in r²SCAN, and a calculation can end in one that is up to 0.1 eV per atom above the lowest, with another gap and another ranking of the magnetic orders. In our tests against measurement, r²SCAN bound trivalent americium too weakly, by about 0.8 eV for each Am atom, and tetravalent by 0.4. So it can make americium divalent where it really isn't.", "The moments on americium are the spins alone, without the orbital moment. In trivalent americium, the usual kind, the orbital moment cancels the spin, so americium may really have no moment.", "r²SCAN puts the filled 5f levels of americium too high and the empty ones too low, so the real gap may be much wider than r²SCAN's, as it was by 1.5 to 2 eV in our tests of three dioxides.", "With spin–orbit coupling a gap in r²SCAN is usually too narrow, so it needn't be nearer the real one than the gap without.", "r²SCAN can choose the wrong magnetic order, or give one to a crystal that really has none."], "values": {"is_altermagnet": false, "largest_spin_moment_within_a_sphere_μB": 5.5}, "structure": {"cell": {"a": 5.386, "b": 7.538, "c": 8.237, "beta": 92.32}, "sites": [["Am", "2e", 0.0335, 0.25, 0.4421], ["Ta", "2a", 0, 0, 0], ["Ta", "4f", 0.4738, 0.0058, 0.7002], ["O", "2e", 0.0872, 0.25, 0.983], ["O", "2e", 0.356, 0.25, 0.6602], ["O", "2e", 0.4398, 0.25, 0.312], ["O", "4f", 0.1549, 0.5562, 0.7874], ["O", "4f", 0.2638, 0.5348, 0.468], ["O", "4f", 0.3184, 0.5498, 0.1215]], "relaxed_in": "r²SCAN", "starting_structure": "a guess, made by putting other elements into another crystal's structure, with its cell estimated from like compounds, by learned potentials and a fit to DFT's volumes"}, "ground_state": {"method": "r²SCAN", "program": "dft", "energy_above_hull_meV_per_atom": 6, "magnetic_order": "antiferromagnetic"}, "notes_on_the_results": {"notes": ["It isn't an altermagnet, since an inversion takes one spin's atoms to the other's, which makes the two spins' bands the same at every k-point. None of the orders that were searched is one."]}}